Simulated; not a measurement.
{"formula": "SrPb2Se3", "space_group": "Immm", "property": "refractive index and optical absorption", "method": {"name": "r²SCAN+rVV10 by independent particles, moved to HSE06's gap, without excitons, local fields, phonons or spin–orbit coupling", "program": "dft", "known_error": "In our test on PbTe, whose gap spin–orbit coupling nearly closes, this method falsely made it a solar cell of 28% efficiency."}, "notes": ["If p, d or f levels of Pb form a band edge, spin–orbit coupling mixes them, which can shrink the spread between polarisations.", "The onsets share the error of HSE06's gap. In our tests on 56 compounds of Tl, Pb or Bi, HSE06 without spin–orbit coupling missed the measured gap by 0.5 eV on average, and was usually too wide.", "Coordinates of k are in the reciprocal axes of the conventional cell.", "The remaining notes are on the crystal's structure and ground state.", "Without spin–orbit coupling, the gap in r²SCAN+rVV10 of a compound of Pb, Bi or Po can be far wider than the real one, as it is in PbTe and Bi₂Te₃.", "With spin–orbit coupling a gap in r²SCAN+rVV10 is usually too narrow, so it needn't be nearer the real one than the gap without."], "caution": "Some of these results are doubtful; see the notes after them.", "structure": {"cell": {"a": 4.371, "b": 6.17, "c": 13.135}, "sites": [["Sr", "2a", 0, 0, 0], ["Pb", "4i", 0, 0, 0.3334], ["Se", "2d", 0.5, 0, 0.5], ["Se", "4j", 0.5, 0, 0.1675]], "relaxed_in": "r²SCAN+rVV10", "starting_structure": "a calculated one from the Alexandria database"}, "values": {"refractive_index_at_long_wavelengths": 3.2, "electronic_permittivity": 10.3, "refractive_index_at_589_nm": 4.2, "refractive_index_at_589_nm_by_polarisation": {"along a": 3.74, "along b": 5.14, "along c": 3.72}, "birefringence_at_long_wavelengths": 0.297, "birefringence_at_589_nm": 1.413, "abbe_number": null, "onset_of_direct_absorption_at_1_per_μm_eV": 1.97, "onset_above_band_gap_eV": 0.18, "onset_of_direct_absorption_at_10_per_μm_eV": 2.21, "direct_absorption_at_589_nm_per_μm": 4.4, "efficiency_of_an_ideal_solar_cell_0.5_μm_thick_by_direct_absorption_percent": 21.2}, "ground_state": {"method": "r²SCAN+rVV10", "program": "dft", "energy_above_hull_meV_per_atom": 10, "magnetic_order": "none"}, "notes_on_the_results": {"notes": ["Spin–orbit coupling takes much of HSE06's least direct gap, so this spectrum, which lacks it, may be far from the real one.", "Every transition is moved up by 0.22 eV, which makes the least direct gap 1.91 eV, as in HSE06. The band gap in HSE06 is 1.79 eV, and without phonons nothing is absorbed between the two.", "The transition across r²SCAN+rVV10's least direct gap, at a point near k = (0, 0.58, 0.06), is allowed: its Kane energy 2|p|²/m is 1.07 eV, as a mean over polarisations (0.00 along a, 0.71 along b and 2.5 along c).", "Some polarisation reaches 1 per μm at 1.93 eV, and at 2.25 eV all of them do, a spread of 0.32 eV. By axis, it is first reached at 2.25 eV along a, 1.94 eV along b and 1.93 eV along c.", "Up to 9 eV, the mean ε₂, smoothed by 0.1 eV, has a peak of 21 at 3.4 eV.", "Light of 589 nm lies above the direct gap, so the index there is the real part of a complex one, which we haven't tested and which can change fast with the wavelength. The mean index rises by 0.5940 from 656 to 486 nm, for an Abbe number of 5.4, which doesn't count, since the crystal absorbs at or near those wavelengths.", "The mean indices, the absorption, its onsets and the efficiency are from n and k averaged over the three principal polarisations, whose permittivities are the eigenvalues of the complex tensor. The electronic permittivity is the mean of those eigenvalues in the static limit, and so needn't be the mean index squared. At 589 nm the three polarisations have indices of 3.72, 3.74 and 5.14, and coefficients 4πk/λ of 2.9, 0.30 and 10 per μm. Where the polarisations differ much, a real film or powder can be far from their mean, depending on its grains' size and orientation.", "Sunlight (AM1.5G) offers 19.9 mA/cm² above the band gap of 1.79 eV, of which a film 500 nm thick on a mirror, with no reflection at its front, absorbs 15.5 by direct transitions. With only the radiative loss of a perfect absorber with that gap, a film's efficiency would be 21.2%.", "Spin–orbit coupling, which is left out, narrows the least direct gap by 0.80 eV, and may move the onsets by as much. The absorption at 589 nm could then be much stronger. A solar cell's efficiency could be far from this one."]}, "run_times": {"this_property": ["HSE06 single point with band energies (6 atoms, 48 k-points, bands at 7 k-points): 7 s on 16 vCPUs (AMD EPYC).", "r²SCAN+rVV10 single point with independent-particle optics (6 atoms, 120 k-points, 60-point k-mesh for the optics, 80 bands, k·p interpolation between the k-points): 28 s on 4 vCPUs (Intel Xeon).", "r²SCAN+rVV10 single point with independent-particle optics (6 atoms, 120 k-points, 1 k-point for the optics, 17 empty bands): 17 s on 4 vCPUs (Intel Xeon).", "Together these used 4.9 vCPU-minutes."]}}